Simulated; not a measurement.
{"material": "amorphous SiO₂/largely crystalline HfO₂ with an oxide layer of 75% Pr and 25% Ba", "family": "dipole layers between amorphous silica and largely crystalline hafnia", "design": {"dopant": "Ba", "codopant": "Pr", "share": 75}, "added_cations_1e14_per_cm2": {"Ba": 1.81, "Pr": 5.44}, "method": "Learned potentials made this structure. NEP89 quenched the two films, and PET-MAD relaxed them, and then, with every mass set to 25 u, melted the middle of the stack at 5000 K, held it at 3200 K for 4.5 ps, cooled it to 1400 K in 9 ps and then to 100 K, and relaxed it. r²SCAN in our DFT code at 500 eV (PAW, Γ point, dipole correction) then relaxed it for up to 12 steps, towards 0.12 eV/Å. Atoms tagged 0 stayed where the potentials put them, and those tagged 2 moved as one body. The undoped stacks' and crystalline oxides' values were calculated beforehand in our DFT code, with the same PAW files. A threshold shift is the vacuum step of a blank, which is the same stack with a layer of HfO₂, less this stack's. The learned potential is poor for open 4f shells, so it melted La in place of Pr, and only the DFT relaxation tells the two apart. There Pr is trivalent, with its 4f electrons held in the core, so their levels are left out of the gap.", "check_against_measurements": "This method missed its check: for six elements, differences between mean shifts were 0.32 V off, where 0.25 was allowed and predicting no change gives 0.44. That supports a large change's direction, and not its size. The other quantities are unchecked. No measured shift was compared for Ba. No measured shift was compared for Pr.", "limits": "There is no silicon channel, gate metal or fixed charge, and the layer was put at the interface by hand. The potentials have no explicit long-range electrostatics. PET-MAD's energies favour large dipoles more than r²SCAN's do, so it probably exaggerates differences between layers. The slab's free faces can set its gap. The melt's height is fixed by an assumed volume for each oxide, which the added thickness mostly repeats.", "note": "This is one small glass. Its step scatters from glass to glass by 0.6 to 1.2 V, depending on the layer, so only the mean of many is a prediction. A state's shares are as our DFT code divides it among the atoms, and another division would give other shares.", "caution": "Some of these results are doubtful; see the notes after them.", "zero_of_the_shifts": "The blank only adds HfO₂ to HfO₂, which should shift nothing, yet its vacuum step lies 0.26 ± 0.05 V from that of the stack with no layer, for an unknown cause. So the zero of these shifts is unsure by about that much, and those from the blank were mostly more negative than the measured ones.", "threshold_shift_of_all_cells_V": {"mean": -0.905, "standard_error": 0.081, "cells": 128, "mean_from_the_stack_with_no_layer": -0.641}, "r2SCAN": {"vacuum_step_hafnia_less_silica_eV": -1.196, "slab_gap_eV": 4.394, "highest_filled_state_shares": {"O": 0.95, "Si": 0.01, "Hf": 0.02, "Ba": 0.01, "Pr": 0.01}, "lowest_empty_state_shares": {"O": 0.39, "Si": 0.0, "Hf": 0.61, "Ba": 0.0, "Pr": 0.0}, "threshold_shift_V": -0.324, "largest_force_left_eV_per_angstrom": 0.041, "dopants": {"Ba": {"effective_coordination_number": 6.27, "oxygen_bond_angstrom": 2.759, "share_of_its_oxygens_on_Si": 0.57, "share_of_its_oxygens_on_Hf": 0.43}, "Pr": {"effective_coordination_number": 5.22, "oxygen_bond_angstrom": 2.421, "share_of_its_oxygens_on_Si": 0.48, "share_of_its_oxygens_on_Hf": 0.59}}, "Si_O_Si_bridges": 41, "oxygens_on_one_Si": 14, "O_O_bonds": 0}, "structure_from_the_learned_potentials": {"cell_angstrom": [10.5, 10.5, 30.0], "elements": "O Si O Si O O O Si O O Si Si O O Si Si O Si O Si O O O O O O Si O O Si Si O Si O O O O O O O O O Si O Si Si Si Si O O O O O O O O Si Si O O O O Si Si O O Si O O O O Si O O Hf O Hf O O O O O O O Hf Hf O Hf O O O O O O O O O O O Hf O Hf O O O Hf Hf O Hf O Hf O O O O Hf O O O O O Hf Hf Hf O Hf O Hf O O O O O Hf Hf O Hf Hf Hf O Hf O Hf O Ba Pr O Pr O Pr O O Pr Ba O Pr O O O O O O Pr", "tags": "1001101011100111000101100011100111001000000110010111100010001011001111101211211111111112221221112222222121112221222121212221111122212112222111221111111111111111111", "positions_angstrom": [[5.664, 1.445, 12.415], [8.084, 5.656, 6.784], [2.458, 1.23, 7.98], [8.666, 1.214, 16.157], [4.025, 6.067, 10.103], [4.621, 7.228, 5.689], [2.297, 2.999, 10.086], [8.967, 0.831, 7.368], [4.005, 7.212, 12.439], [5.623, 8.127, 10.682], [1.563, 2.178, 11.307], [7.81, 8.662, 6.985], [7.625, 8.585, 8.618], [8.533, 7.202, 10.679], [3.054, 6.273, 11.422], [6.542, 9.107, 9.737], [8.011, 5.58, 8.412], [2.859, 3.557, 5.951], [8.404, 7.239, 6.457], [7.121, 4.899, 13.008], [5.014, 1.647, 7.426], [8.058, 2.182, 17.315], [8.197, 2.31, 11.469], [6.356, 9.006, 6.353], [0.539, 3.223, 8.148], [4.599, 8.04, 8.152], [6.552, 2.351, 11.447], [9.151, 4.6, 10.443], [6.616, 6.363, 12.548], [5.016, 5.669, 6.103], [3.93, 6.607, 8.578], [9.966, 9.547, 11.071], [1.239, 7.396, 9.398], [2.594, 4.996, 12.189], [9.648, 1.973, 6.419], [4.716, 5.544, 7.681], [1.183, 0.79, 10.54], [10.43, 6.488, 9.136], [6.643, 5.344, 6.019], [5.637, 10.237, 8.942], [2.336, 6.854, 8.336], [2.965, 3.714, 7.562], [6.07, 1.26, 8.573], [6.296, 3.907, 12.004], [5.595, 7.598, 12.26], [10.417, 3.417, 6.63], [4.815, 8.59, 6.623], [0.554, 7.352, 16.909], [9.85, 0.458, 8.662], [1.458, 8.636, 16.544], [7.287, 0.691, 15.401], [0.222, 2.953, 11.848], [1.826, 7.23, 10.908], [3.967, 4.629, 5.356], [7.546, 1.38, 7.926], [0.984, 8.976, 9.228], [8.695, 8.659, 11.455], [3.644, 0.997, 6.838], [3.87, 9.921, 6.408], [9.304, 4.615, 6.399], [2.562, 1.789, 12.485], [1.226, 3.705, 5.647], [8.987, 6.007, 9.663], [9.246, 3.548, 11.648], [8.76, 9.914, 6.58], [3.258, 1.998, 5.591], [0.204, 10.236, 9.828], [7.499, 9.673, 10.919], [6.037, 2.185, 9.905], [8.716, 4.468, 12.949], [9.287, 10.297, 16.722], [2.073, 2.758, 8.514], [8.626, 10.374, 20.386], [3.195, 9.1, 22.822], [8.318, 3.433, 18.921], [4.934, 7.824, 20.962], [1.443, 7.985, 23.108], [8.504, 7.349, 20.809], [1.436, 0.087, 20.084], [1.441, 2.509, 20.995], [8.045, 4.811, 17.172], [6.557, 7.581, 18.878], [4.351, 9.921, 17.389], [4.206, 5.686, 15.688], [3.106, 1.104, 20.536], [3.137, 6.545, 20.38], [4.781, 10.454, 20.425], [10.194, 0.072, 24.211], [8.442, 4.17, 24.637], [4.941, 4.169, 24.644], [3.585, 7.555, 18.682], [8.445, 1.364, 24.586], [1.446, 9.424, 24.634], [3.076, 4.833, 18.89], [4.772, 5.343, 20.763], [1.486, 5.264, 20.674], [10.193, 9.1, 22.821], [8.442, 9.422, 24.637], [4.943, 6.613, 24.587], [3.195, 5.32, 24.213], [10.19, 1.323, 22.626], [3.195, 0.069, 24.213], [1.44, 6.614, 24.58], [6.666, 10.254, 18.712], [1.439, 1.365, 24.583], [10.249, 1.047, 20.555], [10.426, 6.546, 20.442], [6.38, 2.329, 19.059], [6.694, 0.07, 24.213], [3.196, 3.85, 22.822], [8.442, 2.734, 23.111], [8.347, 2.431, 20.867], [6.689, 3.851, 22.823], [3.195, 1.323, 22.631], [4.944, 9.421, 24.64], [1.217, 3.731, 19.33], [6.688, 6.574, 22.631], [1.482, 7.749, 20.992], [6.691, 9.102, 22.821], [9.884, 4.764, 19.397], [10.193, 6.572, 22.626], [8.442, 7.985, 23.11], [6.692, 5.319, 24.215], [3.13, 4.45, 16.864], [4.905, 2.443, 21.076], [5.02, 8.944, 19.054], [10.198, 2.248, 18.984], [6.268, 5.5, 16.34], [1.446, 4.172, 24.636], [3.194, 6.573, 22.629], [4.947, 1.364, 24.589], [1.233, 3.596, 17.259], [8.445, 6.611, 24.581], [4.909, 3.776, 19.54], [6.568, 6.477, 20.549], [10.194, 3.848, 22.822], [4.943, 7.983, 23.112], [1.445, 2.734, 23.109], [10.194, 5.32, 24.21], [6.317, 7.441, 16.106], [6.735, 0.957, 20.458], [5.21, 4.169, 17.521], [4.942, 2.733, 23.113], [6.692, 1.325, 22.629], [1.571, 0.822, 16.398], [8.553, 8.869, 18.544], [3.315, 2.305, 18.963], [3.678, 8.142, 15.92], [0.105, 7.376, 18.552], [9.935, 4.481, 15.939], [8.736, 8.397, 13.013], [5.824, 8.765, 13.336], [5.543, 1.415, 16.94], [4.043, 3.632, 13.521], [9.6, 7.243, 16.159], [7.845, 8.794, 14.945], [1.431, 6.006, 16.476], [6.942, 4.716, 19.728], [3.39, 10.036, 14.626], [6.706, 4.689, 14.558], [3.57, 2.724, 15.96], [9.799, 2.113, 15.414], [4.007, 10.34, 12.626]]}, "structure_after_r2SCAN": {"cell_angstrom": [10.5, 10.5, 30.0], "elements": "O Si O Si O O O Si O O Si Si O O Si Si O Si O Si O O O O O O Si O O Si Si O Si O O O O O O O O O Si O Si Si Si Si O O O O O O O O Si Si O O O O Si Si O O Si O O O O Si O O Hf O Hf O O O O O O O Hf Hf O Hf O O O O O O O O O O O Hf O Hf O O O Hf Hf O Hf O Hf O O O O Hf O O O O O Hf Hf Hf O Hf O Hf O O O O O Hf Hf O Hf Hf Hf O Hf O Hf O Ba Pr O Pr O Pr O O Pr Ba O Pr O O O O O O Pr", "tags": "1001101011100111000101100011100111001000000110010111100010001011001111101211211111111112221221112222222121112221222121212221111122212112222111221111111111111111111", "positions_angstrom": [[5.486, 1.449, 12.331], [8.084, 5.656, 6.784], [2.458, 1.23, 7.98], [8.08, 1.171, 16.049], [3.99, 6.044, 10.097], [4.621, 7.228, 5.689], [2.248, 2.988, 10.097], [8.967, 0.831, 7.368], [3.936, 7.297, 12.356], [5.634, 8.06, 10.57], [1.47, 2.177, 11.304], [7.81, 8.662, 6.985], [7.625, 8.585, 8.618], [8.513, 7.198, 10.682], [3.013, 6.276, 11.408], [6.546, 9.109, 9.723], [8.011, 5.58, 8.412], [2.859, 3.557, 5.951], [8.404, 7.239, 6.457], [6.962, 4.919, 12.989], [5.014, 1.647, 7.426], [7.441, 2.08, 17.227], [8.078, 2.318, 11.509], [6.356, 9.006, 6.353], [0.539, 3.223, 8.148], [4.599, 8.04, 8.152], [6.431, 2.359, 11.432], [9.096, 4.611, 10.476], [6.528, 6.404, 12.533], [5.016, 5.669, 6.103], [3.93, 6.607, 8.578], [9.947, 9.517, 11.069], [1.231, 7.396, 9.386], [2.565, 5.02, 12.212], [9.648, 1.973, 6.419], [4.716, 5.544, 7.681], [1.138, 0.784, 10.534], [10.43, 6.488, 9.136], [6.643, 5.344, 6.019], [5.637, 10.237, 8.942], [2.336, 6.854, 8.336], [2.965, 3.714, 7.562], [6.07, 1.26, 8.573], [6.175, 3.926, 11.967], [5.527, 7.632, 12.155], [10.417, 3.417, 6.63], [4.815, 8.59, 6.623], [-0.019, 7.34, 16.81], [9.85, 0.458, 8.662], [0.854, 8.654, 16.477], [6.711, 0.647, 15.273], [0.116, 2.944, 11.84], [1.781, 7.218, 10.9], [3.967, 4.629, 5.356], [7.546, 1.38, 7.926], [0.984, 8.976, 9.228], [8.666, 8.649, 11.479], [3.644, 0.997, 6.838], [3.87, 9.921, 6.408], [9.304, 4.615, 6.399], [2.422, 1.767, 12.51], [1.226, 3.705, 5.647], [8.979, 6.012, 9.672], [9.134, 3.548, 11.674], [8.76, 9.914, 6.58], [3.258, 1.998, 5.591], [0.175, 10.217, 9.83], [7.484, 9.67, 10.912], [6.004, 2.225, 9.865], [8.566, 4.466, 12.987], [8.682, 10.23, 16.592], [2.073, 2.758, 8.514], [8.092, 10.291, 20.185], [2.621, 9.009, 22.682], [7.763, 3.367, 18.784], [4.362, 7.752, 20.831], [0.868, 7.894, 22.968], [7.928, 7.283, 20.656], [0.886, 0.026, 19.959], [0.881, 2.449, 20.848], [7.557, 4.753, 17.112], [5.954, 7.456, 18.731], [3.711, 9.872, 17.372], [3.754, 5.658, 15.611], [2.55, 1.051, 20.392], [2.568, 6.461, 20.237], [4.226, 10.395, 20.334], [9.619, -0.019, 24.071], [7.868, 4.079, 24.497], [4.367, 4.078, 24.504], [3.029, 7.475, 18.535], [7.87, 1.273, 24.446], [0.871, 9.333, 24.495], [2.537, 4.77, 18.751], [4.21, 5.278, 20.636], [0.929, 5.188, 20.517], [9.618, 9.009, 22.682], [7.867, 9.331, 24.497], [4.368, 6.522, 24.447], [2.62, 5.229, 24.073], [9.616, 1.232, 22.486], [2.621, -0.022, 24.074], [0.866, 6.523, 24.44], [6.08, 10.155, 18.594], [0.865, 1.274, 24.443], [9.696, 0.981, 20.398], [9.854, 6.462, 20.311], [5.81, 2.239, 18.971], [6.119, -0.021, 24.073], [2.621, 3.759, 22.682], [7.867, 2.643, 22.971], [7.803, 2.331, 20.745], [6.115, 3.76, 22.683], [2.62, 1.232, 22.491], [4.369, 9.33, 24.5], [0.665, 3.664, 19.169], [6.113, 6.483, 22.491], [0.916, 7.66, 20.854], [6.116, 9.01, 22.681], [9.333, 4.692, 19.279], [9.618, 6.481, 22.487], [7.867, 7.894, 22.971], [6.117, 5.228, 24.075], [2.661, 4.369, 16.735], [4.296, 2.392, 20.949], [4.45, 8.883, 18.972], [9.651, 2.19, 18.824], [5.814, 5.518, 16.276], [0.871, 4.081, 24.497], [2.62, 6.482, 22.489], [4.372, 1.273, 24.449], [0.727, 3.567, 17.087], [7.87, 6.52, 24.441], [4.361, 3.709, 19.421], [5.998, 6.388, 20.419], [9.62, 3.757, 22.682], [4.369, 7.892, 22.972], [0.87, 2.643, 22.969], [9.62, 5.229, 24.07], [5.913, 7.439, 16.009], [6.206, 0.86, 20.33], [4.718, 4.124, 17.412], [4.368, 2.642, 22.974], [6.117, 1.234, 22.489], [1.062, 0.797, 16.233], [7.94, 8.722, 18.392], [2.768, 2.243, 18.808], [3.045, 8.042, 15.97], [-0.475, 7.33, 18.441], [9.422, 4.48, 15.787], [8.681, 8.4, 13.03], [5.736, 8.875, 13.135], [5.001, 1.29, 16.881], [3.94, 3.546, 13.512], [9.022, 7.223, 16.073], [7.459, 8.804, 14.833], [0.89, 6.033, 16.347], [6.394, 4.624, 19.639], [3.08, 9.901, 14.596], [6.469, 4.734, 14.521], [3.126, 2.653, 15.845], [9.206, 2.092, 15.326], [3.807, 10.289, 12.624]]}, "notes_on_the_results": {"known_limit": "Where our DFT code holds a lanthanide's 4f shell in the core, it uses pslibrary's PAW files with an added f projector. That projector was set by agreement with VASP, so a repeat in VASP isn't wholly independent. "}, "run_times": ["melt and quench of 2 cells with the learned potential PET-MAD, 64 runs (163 atoms): 4,009 to 5,451 s each on 4 vCPUs (AMD EPYC).", "r²SCAN relaxation in our DFT code, 128 runs (163 atoms): 138 to 1,197 s each on 16 vCPUs (AMD EPYC, Intel Xeon).", "HSE06 single point in our DFT code, 4 runs (163 atoms): 580 to 788 s each on 16 vCPUs (AMD EPYC)."]}